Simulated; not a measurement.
{"formula": "AuSn", "space_group": "P2_1/m", "property": "optical response and colour of a metal", "method": {"name": "r²SCAN", "program": "dft", "known_error": "In our tests on 21 metals, its reflectance near 633 nm missed the measured one by 4 percentage points in the median, but by 19 to 28 in copper, TiN and AuAl₂, and in an earlier test by 38 in VN."}, "notes": ["The spectrum is that of independent particles, without local fields or spin–orbit coupling. The free electrons' damping isn't calculated, but taken as 0.1 eV. The transitions between bands are smeared by 0.1 eV, and their lifetimes, which would smooth peaks and dips, are left out.", "A reflectance is a flat surface's at normal incidence, and the colour is that of its mirror reflection in daylight. They and ε are means over polarisations. The film is free-standing and has that mean ε, and the sunlight is AM1.5G. The sphere is far smaller than the wavelength, and a value for a range is a mean over photon energy.", "r²SCAN puts the filled d bands of Au too high, so any transitions from them begin too low, in a true metal by some tenths of an eV.", "The lowest plasmon is taken as the first energy at which ε₁ rises through zero with an ε₂ under 2, or under 5 if that zero is sharp. The strongest peak of energy loss can lie far higher. Over 8 eV ε₁ often grazes zero, so the plasmon can be many eV wide, and another zero could have counted. Its energy hasn't been tested against measurement."], "structure": {"cell": {"a": 4.292, "b": 3.77, "c": 5.617, "beta": 103.13}, "sites": [["Au", "2e", 0.1748, 0.25, 0.2002], ["Sn", "2e", 0.3073, 0.25, 0.7134]], "relaxed_in": "r²SCAN", "starting_structure": "a calculated one from the Alexandria database"}, "values": {"unscreened_plasma_energy_of_free_electrons_eV": 8.5, "least_unscreened_plasma_energy_over_polarisations_eV": 7.95, "polarisation_of_plasmon_and_onset": "in the direction in which the crystal conducts best", "lowest_plasmon_eV": 10.53, "interband_onset_eV": null, "reflectance_percent": {"450 nm": 75, "550 nm": 79, "633 nm": 81, "650 nm": 81}, "permittivity_at_633_nm": {"ε1": -27, "ε2": 20}, "interband_ε2": {"0.5 eV": 91, "0.75 eV": 60, "1 eV": 41, "1.25 eV": 31, "1.5 eV": 25, "2 eV": 18, "3 eV": 9.0, "5 eV": 4.0}, "plasmonic_quality_−ε1/ε2_at_633_nm": 1.4, "colour_CIELAB": {"L*": 91, "a*": 0, "b*": 3, "C*": 3}, "sunlight_absorbed_by_an_opaque_piece_percent": 18, "daylight_through_a_10_nm_film_percent": 19, "width_of_hyperbolic_range_eV": 0.0, "absorption_of_a_small_sphere_in_water_um2_per_um3": {"400 to 700 nm": 10, "700 to 1350 nm": 1.9}, "mean_interband_ε2_from_800_to_2500_nm": 46}, "ground_state": {"method": "r²SCAN", "program": "dft", "energy_above_hull_meV_per_atom": 34, "magnetic_order": "none"}, "notes_on_the_results": {"notes": ["The free electrons' plasma energy is 8.50 eV (8.8 along b, 8.7 at 25° from a and 7.9 at 38° from c). The plasmon is given for light polarised in the direction in which the crystal conducts best. With the transitions between bands, the lowest plasmon lies at 10.53 eV, where that polarisation's ε₁ rises through zero and ε₂, with the free electrons' part, is 1.3.", "For light polarised in the direction in which the crystal conducts best, the ε₂ of the transitions between bands is already over 1 at 0.3 eV, the lowest energy that is looked at, so no onset is given. A clear window, in which it stays under 1 just above the plasmon, is looked for only where the plasmon lies under 5 eV.", "At 633 nm, depending on the polarisation, the reflectance runs from 79 to 82%, a contrast of 4 points by the unrounded values.", "The absorption of a small sphere of it in water has no strong, clear peak between 0.5 and 5 eV, but rises to 130 μm² per μm³ by 5 eV. The sphere's plasmon needs ε₁ near −3.5 and a small ε₂.", "The remaining notes are on the crystal's structure and ground state.", "The crystal lies 34 meV per atom above another structure of this formula, a measured one (COD 1510301) in space group P6_3/mmc."]}, "run_times": {"this_property": ["r²SCAN single point with independent-particle optics (4 atoms, 640 k-points, 26 empty bands): 39 min on 4 vCPUs (Intel Xeon)."]}}